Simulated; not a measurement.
{"formula": "MgCd3Te4", "space_group": "I-42m", "property": "band gap", "method": {"name": "HSE06, without phonons or spin–orbit coupling, but for the values that name the coupling", "program": "dft", "known_error": "In our tests on 150 semiconductors to which it gave 1 to 4 eV, HSE06 missed the measured gap by 0.3 eV on average, and was up to about 1 eV too narrow in ionic ones."}, "notes": ["The change that spin–orbit coupling makes to the gap is from HSE06 made self-consistent with it.", "In our tests on 16 gaps under 4 eV, HSE06 with the coupling was 0.2 eV narrower than measured on average, and it can be 1 eV narrower in an ionic crystal."], "values": {"band_gap_eV": 2.01, "gap_type": "direct", "valence_top_at": "Γ", "conduction_bottom_at": "Γ", "least_direct_gap_eV": 2.01, "band_gap_with_spin_orbit_eV": 1.72, "least_direct_gap_with_spin_orbit_eV": 1.72}, "structure": {"cell": {"a": 6.497, "c": 12.993}, "sites": [["Mg", "2a", 0, 0, 0], ["Cd", "2b", 0, 0, 0.5], ["Cd", "4d", 0, 0.5, 0.25], ["Te", "8i", 0.2472, 0.2472, 0.1237]], "relaxed_in": "r²SCAN+rVV10", "starting_structure": "a calculated one from the Alexandria database"}, "ground_state": {"method": "r²SCAN+rVV10", "program": "dft", "energy_above_hull_meV_per_atom": 2, "band_gap_eV": 1.64, "band_gap_with_spin_orbit_eV": 1.38, "magnetic_order": "none"}, "run_times": {"this_property": ["HSE06 single point with band energies (8 atoms, 32 k-points, bands at 1 k-point): 31 s on 16 vCPUs (AMD EPYC).", "HSE06 single point (8 atoms, 16 k-points): 8 s on 16 vCPUs (AMD EPYC).", "HSE06+SOC single point (8 atoms, 16 k-points): 45 s on 16 vCPUs (AMD EPYC).", "Together these used 22 vCPU-minutes."]}}